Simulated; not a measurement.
{"formula": "Bi4SnTe7", "space_group": "P-3m1", "property": "Mössbauer parameters", "of": {"nucleus": "119Sn"}, "method": {"name": "r²SCAN+rVV10", "program": "dft", "known_error": "In our tests its isomer shifts missed 27 measured ones by 0.12 mm/s on average, and its splittings were typically a quarter off, and too large for tin(II)."}, "notes": ["The parameters are for atoms at rest. The splitting has the sign of eQVzz, for the excited nucleus's tabulated quadrupole moment Q of −132 mb (Stone, IAEA, INDC(NDS)-0833, 2021).", "The isomer shift is against CaSnO₃ or SnO₂, from the density at the nucleus by a straight line that is fitted to measured shifts. How well it ranks similar crystals hasn't been tested.", "Spin–orbit coupling is left out, which can move the gradients at and beside Bi, Sn and Te. In our tests it moved some heavy elements' by next to nothing, and Bi's in Bi₂Se₃ by over half.", "The remaining notes are on the crystal's structure and ground state.", "Without spin–orbit coupling, the gap in r²SCAN+rVV10 of a compound of Pb, Bi or Po can be far wider than the real one, as it is in PbTe and Bi₂Te₃.", "With spin–orbit coupling a gap in r²SCAN+rVV10 is usually too narrow, so it needn't be nearer the real one than the gap without."], "structure": {"cell": {"a": 4.407, "c": 24.581}, "sites": [["Bi", "2d", "1/3", "2/3", 0.159], ["Bi", "2d", "1/3", "2/3", 0.4172], ["Sn", "1a", 0, 0, 0], ["Te", "1b", 0, 0, 0.5], ["Te", "2c", 0, 0, 0.2281], ["Te", "2d", "1/3", "2/3", 0.6522], ["Te", "2d", "1/3", "2/3", 0.9247]], "relaxed_in": "r²SCAN+rVV10", "starting_structure": "a calculated one from the Materials Project"}, "values": {"sites": {"Sn": {"isomer_shift_mm_per_s": 3.52, "quadrupole_splitting_mm_per_s": -0.05, "Vzz_1e21_V_per_m2": 0.56, "asymmetry": 0, "Vzz_axis": "along c"}}}, "ground_state": {"method": "r²SCAN+rVV10", "program": "dft", "energy_above_hull_meV_per_atom": 1, "magnetic_order": "none"}, "notes_on_the_results": {"notes": ["By Löwdin's projections, Sn's valence shell holds 1.88 s and 1.95 p electrons, of which the p orbital along the axis of Vzz holds 0.65 electrons, and the two across it 0.65 each on average. These counts move charge from anions to cations, so they compare only between sites with like neighbours, and to about 0.03 electron. So small an imbalance says little about the gradient. In a few test crystals an s electron was worth about +3.6 mm/s of shift, and a p electron −0.4."]}, "run_times": {"this_property": ["r²SCAN+rVV10 single point with electric field gradients (12 atoms, 144 k-points): 17 s on 4 vCPUs (AMD EPYC).", "r²SCAN+rVV10 single point (12 atoms, 144 k-points): 25 s on 4 vCPUs (AMD EPYC).", "Together these used 2.8 vCPU-minutes."]}}